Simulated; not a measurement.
{"formula": "RuTa2O7F", "space_group": "Cmmm", "property": "magnetocrystalline anisotropy and orbital moments", "method": {"name": "r²SCAN with spin–orbit coupling, in the projected form, by second variation", "program": "dft", "known_error": "On insulators with first-row d³ or high-spin d⁵ ions in our tests, it missed the measured anisotropy by up to 0.35 meV per magnetic atom. On eight of those in the DFT code, second variation missed by up to 0.13 meV, which was half of that crystal's measured value, and gave the wrong sign for one with a tiny anisotropy. r²SCAN has no unique form for spins that can tilt. On 60 random magnets with small cells, in the DFT code but with older PAW data and coarser k-meshes, the spin–orbit part in its multicollinear form, which we trust less, differed from the projected form's by a median of 21%, and had the other sign for 6. In the projected form, second variation came within 10% of self-consistent runs for 56 of the 58 of those that had both."}, "notes": ["With so heavy an element, second variation can be a third off a self-consistent result.", "With 4d and 5d ions we have set three insulators against measurements, whose sizes are uncertain by a factor of two or three. For SrRu₂O₆ and NaOsO₃ r²SCAN gave the measured easy axis, but a smaller size, by up to about five times, or fifteen with canting left out. For (NH₄)₂ReF₆, with rubidium standing in for its ammonium, it gave about twice the size that a powder's susceptibility suggests, and the other sign.", "The anisotropy is for 0 K, and includes the dipolar energy. We haven't tested the orbital moments against measurements.", "An element's sites are numbered as they come in the structure.", "The remaining notes are on the crystal's structure and ground state.", "The magnetic orders were compared without spin–orbit coupling, which is strong on Ru, and can change which is lowest.", "r²SCAN can choose the wrong magnetic order, or give one to a crystal that really has none."], "caution": "The crystal's structure or ground state is in some doubt; see the notes after the results.", "values": {"anisotropy_constant_MJ_per_m3": 0.23, "anisotropy_energy_meV_per_magnetic_atom": 0.19, "easy_axis": "c", "hard_axis": "b", "direction_is_clear_of_the_known_error": false, "orbital_moments_μB": {"spins along c": {"Ru": -0.023, "O3": 0.005}, "spins along a": {"Ru": -0.019, "O3": 0.002}}}, "structure": {"cell": {"a": 6.441, "b": 10.538, "c": 3.794}, "sites": [["Ru", "2a", 0, 0, 0], ["Ta", "4i", 0, 0.3034, 0], ["O", "2d", 0, 0, 0.5], ["O", "4j", 0, 0.3201, 0.5], ["O", "8p", 0.1873, 0.1464, 0], ["F", "2b", 0.5, 0, 0]], "relaxed_in": "r²SCAN", "starting_structure": "a calculated one, made by putting other elements into a structure from the Materials Project or the Crystallography Open Database and relaxing it with the learned potential PET-OMat"}, "ground_state": {"method": "r²SCAN", "program": "dft", "energy_above_hull_meV_per_atom": 15, "magnetic_order": "antiferromagnetic"}, "notes_on_the_results": {"notes": ["In the calculated order, spins are opposed in all of the Ru–Ru pairs at 3.79 Å. The real crystal's pattern can be another.", "Spin–orbit coupling is added to the collinear state by second variation. In r²SCAN the spin moments within atomic spheres are Ru ±1.32, O3 ±0.06 μB. Without spin–orbit coupling, and on a rough k-mesh, the gap is about 0.6 eV.", "The easiest direction comes out as c. Spins along a cost 0.187 meV per magnetic atom more, and along b, the hardest, 1.591. The barrier between the first two is K = 0.232 MJ/m³, to within about 0.004 from the k-points and their smearing. In our tests on insulators semilocal functionals have missed by as much as this K, so which direction is easiest is in some doubt.", "In meV per magnetic atom, the energy along a less that along c is made of +0.201 from spin–orbit coupling in second variation and −0.014 from the dipolar fields between the atoms (without a sample's shape). Half the change in each element's spin–orbit energy is Ru +0.645, Ta −0.254, O −0.041, F −0.001. That splits what two elements cause together equally between them, and would add up to the first part if second order were exact. Here the shares add up to +0.349, which is far from it, so they are at best a rough guide to which element causes the anisotropy.", "Orbital moments are means over a site's atoms, projected on orthogonalised (Löwdin) atomic orbitals, in second variation, and positive where parallel to the atom's spin.", "The dipolar part is summed over the spin density of the run without spin–orbit coupling. It leaves out each atom's field on itself, taking an atom to be all the points that lie nearest to it. With touching spheres as the atoms, it would be −0.021 meV per magnetic atom, in place of −0.014.", "In its projected form, r²SCAN sees the spin density only along the direction that is being tested, so a tilt of the spins away from that direction has no exchange field.", "The finest k-mesh has 600 points, with a smearing of 0.05 eV. The directions are compared by their free energies at that smearing. The PAW data and the cutoff, of 627 eV, are the defaults of the DFT code.", "The remaining notes are on the crystal's structure and ground state.", "Without a U, the gap in r²SCAN of a compound with moments on an open d shell can be several times too narrow."]}, "run_times": {"this_property": ["r²SCAN single point (22 atoms, 75 k-points, spin-polarised): 20 s on 4 vCPUs (Intel Xeon).", "NumPy and SciPy, dipolar sum over the spin density: 11 s on 4 vCPUs (Intel Xeon).", "r²SCAN single point with force-theorem magnetic anisotropy, continued from the converged state (22 atoms, 75 k-points, 600-point k-mesh for the non-self-consistent bands, spin-polarised): 4.8 min on 4 vCPUs (Intel Xeon).", "Together these used 21 vCPU-minutes."]}}